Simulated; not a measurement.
{"series": "The Hf adatom on HfAl (CrB type)", "what_changes": "the face", "about": "These values are gathered from the members' own records, and the series may have further members that aren't given here. A pair of members is compared in the methods that have both. The methods disagree on it if two put it in opposite orders, each by more than any stated margin, and it's otherwise too close to tell if one is within that margin. Signs are counted likewise. A percentage is null where the mean size is within the margin. Agreement between methods doesn't show that they're right.", "quantities": [{"quantity": "its migration barrier in the easiest direction, in eV", "methods_and_checks": ["Plane-wave DFT, on the structures of each member's meta-GGA, which began from a learned potential's search. PBEsol and RPBE are single points. A migration barrier is the highest saddle of the lowest route found on which the defect advances without end, over the lowest form that has the same atoms, which needn't lie on that route. The faces are bare and relaxed, and are ideal cuts unless a note says otherwise. A plane's energy here is the mean of an ideal cut's two sides, so a single face of another plane can be lower. This method missed its lab check. The main method differed from 11 measured barriers of a metal's own adatom, on faces of Al, Cu, Ir, Rh and W, by 22% on average (9 too high), and gave no value for 1 more. Our limit for passing is 20%. Vacancies, formation energies and compounds' faces are unchecked."], "members": [{"member": "(001)", "note": "Its cell has 70 sites. In r²SCAN the Hf adatom on (001) rests at 0 K as Hf on Al's site and Al adatom, which is 1.29 eV lower, and its barrier counts from there. From the route's own lowest form its barrier is 1.02 eV in r²SCAN. The search found other magnetic states, lower by up to 0.14 eV in r²SCAN. Their energies are used, but their structures weren't relaxed again. r²SCAN tends to overstate metals' magnetism. In r²SCAN the Al adatom on (001) forms for under 0.15 eV, so in equilibrium this face wouldn't stay as it was cut. In r²SCAN the Hf adatom on (001) forms for under 0.15 eV, so in equilibrium this face wouldn't stay as it was cut.", "r²SCAN": 1.57, "PBEsol": 1.47, "RPBE": 1.4}, {"member": "(111)"}]}]}